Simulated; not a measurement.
{"formula": "BaNdGaO4", "space_group": "P2_12_12_1", "property": "point defect", "of": {"defect": "V on Ga's site"}, "method": {"name": "r²SCAN supercell at one k-point, searched from several starting structures in PBEsol, relaxed in VASP, given its energies by single points in our DFT code, corrected for its size, and set against HSE06's band edges", "program": "VASP 6.6.1 for the supercells' structures, with our DFT code for their energies, our DFT code for the band edges and the permittivity, and pydefect 0.10.1 for the correction", "known_error": "Twenty-nine levels of Ti to Cu, nearly all in tetrahedral semiconductors, were 0.2 eV from measured ones on average, but both in gaps of over 3.5 eV were 0.8 too high; formation energies were 0.5 eV off for Schottky and Frenkel pairs, nearly all in halides, and a like calculation of neutral oxygen vacancies was 0.8 eV off. All those tests but the oxygen vacancies' had VASP's energies for the supercells, and not our DFT code's. The cells weren't relaxed again in our DFT code, which would usually change the energies only slightly. A capture's relaxation and emission peak are more sensitive to that."}, "notes": ["Charges from +2 to −4 were calculated, in a supercell of 112 atoms whose images lie 12.2 Å apart. There, at one mean-value k-point, away from Γ, VASP relaxed 42 defect structures with PBEsol, and then, with r²SCAN, the best at each charge that the defect held. A relaxation stops, often at its first step in the second functional, once it is predicted to gain under 4 meV more in the first or 8 meV in the second, and that gain is counted. One that runs out of steps may have up to 50 meV left. The size correction (after Kumagai and Oba) uses a static permittivity of 17.2 to 19.2 by axis.", "Aligned by the mean electrostatic potential, HSE06's valence-band top lies 0.76 eV below r²SCAN's, and its conduction-band bottom 0.23 eV above r²SCAN's, whose gap is 4.49 eV with the supercell's settings. The 4f electrons of Nd are held in the core, so any band edge, level or trapping that they would bring is left out. Unless it is said below, a deep level stays put while those edges move, so its depth changes by that edge's shift.", "The remaining notes are on the crystal's structure and ground state.", "Nd is calculated as trivalent, with its 4f electrons held in the core, so their moment and levels are left out. Its PAW file is pslibrary's, regenerated with an added f projector that was set by agreement with VASP.", "The gap in r²SCAN is usually too narrow, but the 4f levels that are left out, above all Pr's and Tb's, can really lie inside a wide gap, and make the real one narrower still."], "caution": "Some of these results are doubtful; see the notes after them.", "structure": {"cell": {"a": 5.861, "b": 7.113, "c": 9.942}, "sites": [["Ba", "4a", 0.0058, 0.0797, 0.4211], ["Nd", "4a", 0.0136, 0.2476, 0.7996], ["Ga", "4a", 0.0134, 0.5347, 0.4172], ["O", "4a", 0.0009, 0.9017, 0.9227], ["O", "4a", 0.1648, 0.7504, 0.4707], ["O", "4a", 0.2436, 0.4469, 0.3036], ["O", "4a", 0.2445, 0.9859, 0.183]], "relaxed_in": "r²SCAN", "starting_structure": "a measured one from the Crystallography Open Database"}, "values": {"host_band_gap_eV": 5.47, "stable_charges": [2, 1, 0, -2, -3, -4], "transition_levels": [{"charges": "+2/+1", "above_valence_band_eV": 2.87, "below_conduction_band_eV": 2.61}, {"charges": "+1/0", "above_valence_band_eV": 3.75, "below_conduction_band_eV": 1.73}, {"charges": "0/-2", "above_valence_band_eV": 4.6, "below_conduction_band_eV": 0.87}, {"charges": "-2/-3", "above_valence_band_eV": 4.75, "below_conduction_band_eV": 0.72}, {"charges": "-3/-4", "above_valence_band_eV": 5.45, "below_conduction_band_eV": 0.02}], "formation_energy_with_fermi_level_at_valence_band_top_eV": {"+2": -5.49, "+1": -2.62, "0": 1.13, "-1": 5.97, "-2": 10.34, "-3": 15.09, "-4": 20.54}, "formation_energy_with_fermi_level_in_mid_gap_eV": -0.01, "growth_for_these_energies": {"favours_the_defect": "most", "chemical_potentials_from_elements_at_0_K_eV": {"V": -2.1, "Ga": -0.11}, "in_equilibrium_with": ["solid Nd₃GaO₆ from the Materials Project", "solid BaGa₄ from the Materials Project", "solid Nd₂O₃ from the Materials Project", "solid Ba₃V₂O₈ from the Materials Project"]}, "unpaired_electrons": {"+2": 0, "+1": 1, "0": 2, "-2": 2, "-3": 3, "-4": 4}, "capture_of_a_carrier": {"charge_before": 1, "captures": "hole", "zero_phonon_line_eV": 2.87, "relaxation_energy_eV": null, "mean_phonon_energy_meV": null, "huang_rhys_factor": null, "classical_barrier_to_nonradiative_capture_eV": null, "emission_peak_if_radiative_eV": null, "emission_width_at_300_K_eV": null}}, "ground_state": {"method": "r²SCAN", "program": "our DFT code", "energy_above_hull_meV_per_atom": 0, "magnetic_order_without_4f_moments": "none"}, "notes_on_the_results": {"notes": ["The formation energies and levels are from single points in our DFT code with r²SCAN, at the same k-point, on the structures that VASP relaxed: the perfect cell's and the defect's at charges of +2, +1, 0, −1, −2, −3 and −4. The elements' energies are our DFT code's too, as the chemical potentials are. The structures, the spins, the orbitals that decide which states count and the relaxation that follows a capture are VASP's. So are r²SCAN's own gap and band edges above, and the energy by which the perfect crystal traps a carrier, which therefore compares only roughly with the energies here. Our DFT code holds the 4f electrons of Nd in the core too, with an f projector that was set by agreement with VASP.", "The level (0/−2) takes more than one electron at once (negative U), and there the charge −1 lies 0.24 eV higher.", "At a charge of +2, it has 4 O at 1.73 Å, where Ga had 4 O at 1.85 Å. At a charge of +1, with one unpaired electron and 91% of the atoms' spin on one V, it has 4 O at 1.80 Å, where Ga had 4 O at 1.85 Å. At a charge of 0, with two unpaired electrons and 95% of the atoms' spin on one V, it has 4 O at 1.86 to 1.93 Å, where Ga had 4 O at 1.85 Å. At a charge of −2, with two unpaired electrons and 95% of the atoms' spin on one V, it has 4 O at 1.87 to 1.94 Å, where Ga had 4 O at 1.85 Å, and one O atom has moved 0.9 Å away from the defect's site. At a charge of −3, with three unpaired electrons and 90% of the atoms' spin on one V, it has 5 O at 1.93 to 2.32 Å, where Ga had 4 O at 1.85 Å, and lies 0.3 Å off the site, and one O atom has moved 1.0 Å away from the defect's site.", "At a charge of +1 the defect can capture a hole from the valence-band top, which frees 2.87 eV. The energy that the atoms then give to phonons is too sensitive to the small forces that were left on the initial structure, so it isn't given, and nor is what follows from it. Any error in HSE06's gap passes into these energies. Transitions within V's own d or f shells weren't calculated. The hole is taken from its band's edge, though by this method it first traps itself in this crystal, by 0.59 eV, which would lower the zero-phonon line by as much.", "Where V has a partly filled d or f shell, its levels are less sure, since r²SCAN misplaces such a shell. That near the conduction-band bottom, and at so high a charge, (−3/−4) may not lie in the gap at all, given the error of the correction for the cell's size.", "O₂ is taken as no richer than at 1000 K and 1 bar, and all else is at 0 K. With the Fermi level less than 2.74 eV above the valence-band top, or less than 0.44 eV below the conduction-band bottom, its energy is below zero, so it would form until it had pushed the Fermi level back.", "The level (−3/−4) lies inside r²SCAN's own conduction band, and would leave the gap if it moved with that edge to HSE06's. By this method, the last electron at a charge of −2, −3 and −4 is bound hardly more deeply, if at all, than one that traps itself in the perfect crystal, which gains 0.83 eV with its self-interaction avoided. So it may belong or pass to the host, and those charges may not be stable. Its structure at a charge of −4 isn't described here, and may differ by bonds that are broken or made. Only the nearest neighbours are listed, so longer bonds may be left out. HSE06 often makes so wide a gap too narrow, by a few tenths of an eV or, in the widest, by over 2 eV, so levels may lie further from one edge or both than is given, and one just inside the true gap may be missed. The edges' error also passes into the formation energies of charged states, and of those with a shallow or localised carrier."]}, "run_times": {"this_property": ["Our DFT code, r²SCAN single point (28 atoms, 24 k-points): 18 s on 4 vCPUs (AMD EPYC).", "Our DFT code, HSE06 single point with band energies (28 atoms, 18 k-points, bands at 2 k-points): 4.8 min on 16 vCPUs (Intel Xeon).", "Our DFT code, r²SCAN single point with band energies (28 atoms, 60 k-points, bands at 4 k-points): 39 s on 4 vCPUs (AMD EPYC).", "Our DFT code, r²SCAN DFPT Γ-point phonons, permittivity and Born charges with their ground state (28 atoms, 24 k-points, 96-point k-mesh for the field's response in a reduced basis): 17 min on 16 vCPUs (AMD EPYC).", "pydefect, finite-size charge corrections, 47 runs: 2 to 4 s each on 4 vCPUs, summing to 2.4 min.", "Our DFT code, r²SCAN single point, 8 runs (112 atoms, 1 k-point): from 14 s to 2.6 min (spin-polarised, charged cell) on 16 vCPUs (Intel Xeon), summing to 12 min.", "Its runs, timed or not, include those on the perfect crystal, and any on an element, but not those behind its hull of competing phases."]}}